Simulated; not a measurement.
{"formula": "Ba4SiAs4", "space_group": "P4_2/nmc", "property": "orbital make-up of the electronic states", "method": {"name": "r²SCAN+rVV10, with Löwdin's projections of the states", "program": "our DFT code", "known_error": "In our tests on 61 crystals, our DFT code and VASP agreed within 0.05 eV on a centre and 1 point on a share nine times in ten, but another choice of orbitals often changes a share by 10 to 60% of itself, and typically moves a centre by 0.1 eV, or by 0.3 for an early metal's d and 0.7 for a metal's p."}, "notes": ["Our DFT code projects the states on free atoms' orbitals, made orthogonal by Löwdin's method, and our own script averages over energy, so counts and shares are approximate.", "A shell's centre is the mean energy of the middle 80% of its filled states, over all its element's atoms, and its marks are the means around their 10% and 90% points. Its count includes its share of the bonds, so a formally empty shell has one too.", "Energies are from the valence-band top, and states are counted down to −17 eV. A shell may have gaps between its marks, so its centre is a mean and needn't be a level. Weight in a distant band can pull a mark far out, and the centre too.", "The shares of the highest filled and the lowest empty state are means over any states that are degenerate with them. Those within 0.3 eV can differ, since a flatter band nearby can outweigh that state.", "The rest of the states lies in shells that aren't named, such as most elements' outer s, or in no orbital, as between the atoms. Most metals' empty p shells aren't projected on, so their neighbours' counts and shares take in part of that weight.", "The empty d shell of Ba is projected on for the shares, and not for the counts.", "The d shell of Ba is wide enough to take in part of the neighbours' states, so its weight in the filled states can be too high.", "These states are calculated without spin–orbit coupling, which would split Ba 5p."], "caution": "The crystal's structure or ground state is in some doubt; see the notes after the results.", "structure": {"origin_choice": 2, "cell": {"a": 9.333, "c": 6.796}, "sites": [["Ba", "8g", 0.25, 0.019, 0.5671], ["Si", "2a", 0.75, 0.25, 0.75], ["As", "8g", 0.25, 0.533, 0.0564]], "relaxed_in": "r²SCAN+rVV10", "starting_structure": "a calculated one from the Alexandria database"}, "values": {"filled_shells": {"Ba 5p": {"electrons_per_atom": 6.0, "centre_eV": -13.28, "lower_mark_eV": -13.6, "upper_mark_eV": -12.6}, "Si 3p": {"electrons_per_atom": 2.6, "centre_eV": null, "lower_mark_eV": null, "upper_mark_eV": -2.8}, "As 4s": {"electrons_per_atom": 1.7, "centre_eV": -9.65, "lower_mark_eV": -11.7, "upper_mark_eV": -6.3}, "As 4p": {"electrons_per_atom": 4.6, "centre_eV": -1.49, "lower_mark_eV": -4.2, "upper_mark_eV": -0.4}}, "shares_within_0.3_eV_of_the_valence_band_top_percent": {"As 4p": 81, "Ba 5d": 14, "the rest": 4}, "shares_within_0.3_eV_of_the_conduction_band_bottom_percent": {"Ba 5d": 70, "As 4p": 15, "Si 3p": 3, "As 4s": 1, "the rest": 11}, "shares_of_the_highest_filled_state_percent": {"As 4p": 85, "Ba 5d": 10, "the rest": 4}, "shares_of_the_lowest_empty_state_percent": {"Ba 5d": 67, "As 4p": 14, "Si 3p": 3, "As 4s": 2, "the rest": 15}}, "ground_state": {"method": "r²SCAN+rVV10", "program": "our DFT code", "energy_above_hull_meV_per_atom": 31, "magnetic_order": "none"}, "notes_on_the_results": {"notes": ["Part of Si 3p lies far down, among the s bands, which pull its lower mark down to −10.7 eV, and can pull its centre too, which comes out at −4.94 eV, so neither is given as a value.", "The highest energy at which Ba 5p holds most of the states is −13.02 eV, and the next band begins 1.60 eV above that.", "The remaining notes are on the crystal's structure and ground state.", "The crystal lies 31 meV per atom above another structure of this formula, a measured one (COD 1536002) in space group P-43n.", "At its size, the gap in r²SCAN+rVV10 is typically 20 to 40% too narrow, by our tests, and can be under half the real one."]}, "run_times": {"this_property": ["Our DFT code, r²SCAN+rVV10 single point with density of states, 2 runs (18 atoms, 80 k-points, 288-point k-mesh for the density of states): 48 to 55 s each on 16 vCPUs (AMD EPYC).", "Of these, the runs added for the analysis of the shells (methods run: r²SCAN+rVV10) used 13 vCPU-minutes.", "Of these, the runs added for the analysis of the band edges (methods run: r²SCAN+rVV10) used 15 vCPU-minutes.", "A calculation may also rest on runs that weren't added for it."]}}